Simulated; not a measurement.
{"formula": "B4C", "space_group": "Cm", "property": "a dopant's or impurity's charge states, levels and formation energy", "of": {"defect": "interstitial Zn"}, "series": ["Guests between the atoms in B4C (Cm)", "Zn between the atoms in different crystals"], "results": {"r²SCAN": {"method": {"name": "r²SCAN supercell at one k-point, searched from several starting structures in PBEsol, with more supplied afterwards, corrected for its size, and set against HSE06's band edges, with the energies of the states that are stable or nearly so from a larger supercell of 315 atoms", "program": "VASP 6.6.1 for the supercells and the alignment of the band edges, and our DFT code for the host's permittivities, gap in HSE06 and competing phases, with our own scripts for the search, the relaxations and the size correction", "known_error": "As it's run here, against 10 measured levels of interstitials (all in Si or Ge), this method was 0.08 eV off on average, or 7% of the gap (18% at worst), where guessing mid-gap is 27% off. Any that it didn't find in the gap (2) count as at its edge. That passed our mark. The tests of the method as it's run here weren't blind: the calculation, and our rules for which values count, were refined after results on those cases had been seen, though nothing was fitted to them. Formation energies were checked only for 8 interstitial 3d metals in Si, and were 0.43 eV (16%) from measured ones on average, and mostly too low.", "formation_energies": "They are VASP's, all lowered by 0.09 eV, which is our DFT code's difference from it on single points at a charge of +2, each with its own elements. That is because VASP's PAW files here are lighter. At a charge of −2 the shifted energy still lies about 0.12 eV above our DFT code's."}, "values": {"host_band_gap_in_HSE06_eV": 3.8, "stable_charges": [2, 0, -2], "transition_levels": [{"charges": "+2/0", "above_valence_band_eV": 2.32, "below_conduction_band_eV": 1.47}, {"charges": "0/-2", "above_valence_band_eV": 2.68, "below_conduction_band_eV": 1.11}], "formation_energy_with_fermi_level_at_valence_band_top_eV": {"+2": 1.62, "+1": 4.36, "0": 6.27, "-1": 9.09, "-2": 11.64, "-3": 15.55}, "formation_energy_with_fermi_level_in_mid_gap_eV": 5.42, "growth_for_these_energies": {"favours_the_defect": "most", "chemical_potentials_from_elements_at_0_K_eV": {"Zn": 0.0}, "in_equilibrium_with": ["elemental Zn"]}, "capture_of_a_carrier": {"charge_before": 0, "captures": "hole", "zero_phonon_line_eV": 1.91, "relaxation_energy_eV": 1.02, "mean_phonon_energy_meV": null, "huang_rhys_factor": null, "classical_barrier_to_nonradiative_capture_eV": null, "emission_peak_if_radiative_eV": 0.89, "emission_width_at_300_K_eV": null}}, "bader_charges": {"method": "Bader's partition of r²SCAN's density in our DFT code, on VASP's structures and spins, in units of e. They are usually much smaller than formal charges.", "by_the_cell's_charge": {"+2": {"guest": 0.95, "nearest_neighbours": [{"element": "B", "count": 8, "mean_charge": 0.2, "in_the_perfect_crystal": 0.42}, {"element": "C", "count": 2, "mean_charge": -2.56, "in_the_perfect_crystal": -2.64}]}, "0": {"guest": 0.97, "nearest_neighbours": [{"element": "B", "count": 6, "mean_charge": 0.11, "in_the_perfect_crystal": 0.43}, {"element": "C", "count": 2, "mean_charge": -2.42, "in_the_perfect_crystal": -2.35}]}, "−2": {"guest": 0.91, "nearest_neighbours": [{"element": "B", "count": 2, "mean_charge": 0.5, "in_the_perfect_crystal": 1.3}, {"element": "C", "count": 2, "mean_charge": -2.31, "in_the_perfect_crystal": -2.64}]}}}, "second_code": {"method": "Our DFT code repeated the stable states in r²SCAN as single points on VASP's structures and spins, with its own PAW files and its own energies of the elements. It then searched each for a lower electronic state, with the spin free and the atoms held. The structures, the band edges, any change in a larger supercell and any hydrogen-like estimate are taken from the first calculation, so those aren't checked.", "levels_above_valence_band": {"(+2/0)": {"VASP_eV": 2.32, "dft_eV": 2.32, "difference_as_percent_of_the_gap": -0.1}, "(0/−2)": {"VASP_eV": 2.68, "dft_eV": 2.63, "difference_as_percent_of_the_gap": -1.4}}, "formation_energy_from_the_elements_in_mid_gap": {"VASP_eV": 5.51, "dft_eV": 5.42, "difference_as_percent": -1.6}, "search_by_charge": {"+2": "It found no state more than 0.05 eV lower.", "0": "It found no state more than 0.05 eV lower.", "−2": "It found no state more than 0.05 eV lower."}}, "g0w0": {"method": "Our DFT code ran G₀W₀ from r²SCAN, without spin–orbit coupling, on the host's own cell, with a k-mesh of 4×4×4, and on the defect's closed shells, with the supercell's 120 sites and one k-point. A closed shell's quasiparticle gives the level with the atoms held, and our own code corrects that for the cell's size, taking its charge as a point. VASP's energy of the relaxation that follows is added where an electron leaves, and subtracted where one arrives. A level that takes several electrons at once is the mean of its steps. These levels weren't converged in the cell's size or checked against measurements, and a d or f level can depend strongly on the functional from which G₀W₀ starts.", "host's_gap_eV": 4.06, "levels": {"(+2/0)": {"r²SCAN's_level_as_percent_of_HSE06's_gap": 61, "G₀W₀'s_level_above_its_valence_band_eV": 2.29, "as_percent_of_its_gap": 57, "steps": [{"from_charge": 2, "to_charge": 1, "G₀W₀'s_level_with_the_atoms_held_eV": 2.96, "r²SCAN's_relaxation_energy_eV": 0.23, "change_in_a_larger_supercell_eV": 0.06}, {"from_charge": 0, "to_charge": 1, "G₀W₀'s_level_with_the_atoms_held_eV": 0.81, "r²SCAN's_relaxation_energy_eV": 1.02, "change_in_a_larger_supercell_eV": -0.03}]}, "(0/−2)": {"r²SCAN's_level_as_percent_of_HSE06's_gap": 71, "G₀W₀'s_level_above_its_valence_band_eV": 2.75, "as_percent_of_its_gap": 68, "steps": [{"from_charge": 0, "to_charge": -1, "G₀W₀'s_level_with_the_atoms_held_eV": 3.6, "r²SCAN's_relaxation_energy_eV": 0.59, "change_in_a_larger_supercell_eV": -0.12}, {"from_charge": -2, "to_charge": -1, "G₀W₀'s_level_with_the_atoms_held_eV": 2.35, "r²SCAN's_relaxation_energy_eV": 0.3, "change_in_a_larger_supercell_eV": -0.04}]}}}}, "HSE06": {"method": {"name": "HSE06 supercell at one k-point, with the atoms relaxed from where r²SCAN left them after a search in PBEsol, and from the structures that were supplied afterwards, and corrected for its size, with r²SCAN's changes of energy in a larger supercell of 315 atoms", "program": "Our DFT code, after the semilocal runs in VASP 6.6.1, with our own scripts for the search, the relaxations and the size correction", "known_error": "As it's run here, against 9 measured levels of interstitials (all in Si or Ge), this method was 0.13 eV off on average, or 12% of the gap (28% at worst), where guessing mid-gap is 26% off. Any that it didn't find in the gap (2) count as at its edge. That missed our pass mark, since it lacked over a fifth of the levels. It gave no value for 1 more. The tests of the method as it's run here weren't blind: the calculation, and our rules for which values count, were refined after results on those cases had been seen, though nothing was fitted to them."}, "values": {"host_band_gap_eV": 3.81, "stable_charges": [2, 0, -2], "transition_levels": [{"charges": "+2/0", "above_valence_band_eV": 2.26, "below_conduction_band_eV": 1.55}, {"charges": "0/-2", "above_valence_band_eV": 2.61, "below_conduction_band_eV": 1.2}]}}, "DD-RSH-CAM": {"method": {"name": "DD-RSH-CAM supercell at one k-point, with the atoms relaxed from where r²SCAN left them after a search in PBEsol, and from the structures that were supplied afterwards, and corrected for its size, with r²SCAN's changes of energy in a larger supercell of 315 atoms", "program": "Our DFT code, after the semilocal runs in VASP 6.6.1, with our own scripts for the search, the relaxations and the size correction", "known_error": "As it's run here, against 9 measured levels of interstitials (all in Si or Ge), this method was 0.23 eV off on average, or 20% of the gap (54% at worst), and mostly too high, where guessing mid-gap is 26% off. Any that it didn't find in the gap (2) count as at its edge. That missed our pass mark, since it lacked over a fifth of the levels. It gave no value for 1 more. The tests of the method as it's run here weren't blind: the calculation, and our rules for which values count, were refined after results on those cases had been seen, though nothing was fitted to them."}, "values": {"host_band_gap_eV": 4.02, "stable_charges": [2, 0, -2, -3], "transition_levels": [{"charges": "+2/0", "above_valence_band_eV": 2.35, "below_conduction_band_eV": 1.67}, {"charges": "0/-2", "above_valence_band_eV": 2.73, "below_conduction_band_eV": 1.29}, {"charges": "-2/-3", "above_valence_band_eV": 4.0, "below_conduction_band_eV": 0.01}]}}}, "agreement": "The functionals r²SCAN, HSE06 and DD-RSH-CAM agree that this defect can turn positive (a donor level) or negative (an acceptor level), but not on its charges: in r²SCAN and HSE06 it is stable at a charge of +2, 0 and −2; in DD-RSH-CAM at +2, 0, −2 and −3. A level counts here however deep it is, and needn't dope the crystal. Of the levels that can be compared, (+2/0) differs most: r²SCAN, HSE06 and DD-RSH-CAM put it 61%, 59% and 58% of the way up their gaps, and differ by 3% of the gap. These results aren't independent: they share the structures that were supplied, the hybrids otherwise start from r²SCAN's structures and spins, or from each other's, and try no other charge, and r²SCAN takes HSE06's band edges.", "formation_energy_from_the_elements_in_mid_gap": {"about": "The guest comes from its element at 0 K, and any atom that it replaces returns to its own, so no compound limits their chemical potentials. The Fermi level is in the middle of HSE06's gap, and each method has its own lowest charge there. The elements have r²SCAN's structures and magnetic orders in each method, but for weak moments and moves worth under 0.05 eV, and any change that r²SCAN found in a larger supercell is added in each. Unless it's noted otherwise, the r²SCAN and rev-vdW-DF2 values are VASP's, shifted by our DFT code's difference from it on single points in r²SCAN. The HSE06 value comes from the same code and supercells as its levels, with no dispersion forces. The rev-vdW-DF2 value comes from single points in VASP on r²SCAN's structures and spins, at each charge within 0.5 eV of the lowest in r²SCAN. HSE06's and rev-vdW-DF2's formation energies haven't been checked against measurements.", "r²SCAN": {"program": "VASP, shifted towards our DFT code", "charge": 2, "energy_eV": 5.42}, "HSE06": {"program": "our DFT code", "charge": 2, "energy_eV": 5.57, "by_charge_with_fermi_level_at_valence_band_top_eV": {"+2": 1.76, "0": 6.28, "−2": 11.5}}, "rev-vdW-DF2": {"program": "VASP, shifted towards our DFT code", "charge": 2, "energy_eV": 5.62}, "agreement": {"on_the_sign": "they agree", "spread_eV": 0.2, "spread_as_percent_of_the_mean_size": 4}}, "explaining_quantities": {"about": "These are for the first supercell, and the charges that came out stable, except those whose energy is only an estimate. Each functional relaxes from the last one's structure, and stops once it's predicted to gain under 8 meV more (16 in r²SCAN, after its first step), so distances may be a few hundredths of an Å off its own minimum, or still the last one's. One k-point can split bonds that should be equal, by as much as 6% for a soft centre in a narrow gap, and so a splitting of that size doesn't show a real distortion. A guest's move off its site may be false too. Orbitals are Kohn–Sham ones at the supercell's one k-point, which misses the band edges, and count from that functional's own valence-band top with no correction for the cell's charge, so they aren't transition levels. The nearest atoms needn't all be bonded.", "host_band_edges_on_r²SCAN's_structure_with_the_mean_potentials_aligned": {"r²SCAN": {"valence_band_top_eV": 0.0, "conduction_band_bottom_eV": 3.24}, "HSE06": {"valence_band_top_eV": -0.43, "conduction_band_bottom_eV": 3.37}}, "host_static_permittivity_in_r²SCAN_principal_values": [7.3, 8.0, 8.2], "r²SCAN": {"moments_and_shares": "within VASP's atomic spheres", "by_charge": {"+2": {"no_atom_moved_in_this_functional": true, "nearest_atoms_Å": {"B": [2.0, 2.0, 2.04, 2.04, 2.13, 2.13, 2.18, 2.19], "C": [2.02, 2.26]}, "largest_move_of_a_host_atom_Å": 0.22, "the_cell's_moment_μB": 0, "highest_filled_orbital": {"eV": -0.43, "percent_on_the_guest": 0}, "lowest_empty_orbital": {"eV": 3.09, "percent_on_the_guest": 6}}, "0": {"nearest_atoms_Å": {"B": [1.93, 2.07, 2.1, 2.15, 2.17, 2.25], "C": [2.0, 2.03]}, "largest_move_of_a_host_atom_Å": 0.83, "the_cell's_moment_μB": 0, "highest_filled_orbital": {"eV": 0.82, "percent_on_the_guest": 6}, "lowest_empty_orbital": {"eV": 2.81, "percent_on_the_guest": 8}}, "-2": {"nearest_atoms_Å": {"C": [1.83, 1.84], "B": [2.16, 2.21]}, "largest_move_of_a_host_atom_Å": 2.5, "the_cell's_moment_μB": 0, "highest_filled_orbital": {"eV": 1.31, "percent_on_the_guest": 15}, "lowest_empty_orbital": {"eV": 2.6, "percent_on_the_guest": 4}}}}, "HSE06": {"moments_and_shares": "Hirshfeld's and Voronoi's, in our DFT code", "by_charge": {"+2": {"nearest_atoms_Å": {"B": [2.0, 2.0, 2.04, 2.05, 2.12, 2.12, 2.19, 2.19], "C": [2.01, 2.27]}, "largest_move_of_a_host_atom_Å": 0.21, "the_cell's_moment_μB": 0, "highest_filled_orbital": {"eV": -0.54, "percent_on_the_guest": 0}, "lowest_empty_orbital": {"eV": 3.7, "percent_on_the_guest": 3}}, "0": {"nearest_atoms_Å": {"B": [1.94, 2.09, 2.1, 2.15, 2.17, 2.25], "C": [2.0, 2.03]}, "largest_move_of_a_host_atom_Å": 0.83, "the_cell's_moment_μB": 0, "highest_filled_orbital": {"eV": 0.8, "percent_on_the_guest": 3}, "lowest_empty_orbital": {"eV": 3.44, "percent_on_the_guest": 4}}, "-2": {"nearest_atoms_Å": {"C": [1.84, 1.84], "B": [2.17, 2.26]}, "largest_move_of_a_host_atom_Å": 2.51, "the_cell's_moment_μB": 0, "highest_filled_orbital": {"eV": 1.35, "percent_on_the_guest": 7}, "lowest_empty_orbital": {"eV": 3.2, "percent_on_the_guest": 1}}}}, "DD-RSH-CAM": {"moments_and_shares": "Hirshfeld's and Voronoi's, in our DFT code", "by_charge": {"+2": {"nearest_atoms_Å": {"B": [2.01, 2.01, 2.05, 2.05, 2.12, 2.13, 2.19, 2.19], "C": [2.01, 2.26]}, "largest_move_of_a_host_atom_Å": 0.21, "the_cell's_moment_μB": 0, "highest_filled_orbital": {"eV": -0.55, "percent_on_the_guest": 0}, "lowest_empty_orbital": {"eV": 3.9, "percent_on_the_guest": 3}}, "0": {"nearest_atoms_Å": {"B": [1.95, 2.1, 2.1, 2.16, 2.17, 2.24], "C": [2.0, 2.04]}, "largest_move_of_a_host_atom_Å": 0.83, "the_cell's_moment_μB": 0, "highest_filled_orbital": {"eV": 0.77, "percent_on_the_guest": 3}, "lowest_empty_orbital": {"eV": 3.66, "percent_on_the_guest": 3}}, "-2": {"nearest_atoms_Å": {"C": [1.85, 1.85], "B": [2.18, 2.28]}, "largest_move_of_a_host_atom_Å": 2.51, "the_cell's_moment_μB": 0, "highest_filled_orbital": {"eV": 1.32, "percent_on_the_guest": 7}, "lowest_empty_orbital": {"eV": 3.42, "percent_on_the_guest": 1}}, "-3": {"nearest_atoms_Å": {"C": [1.85, 1.85], "B": [2.21, 2.25, 2.3]}, "largest_move_of_a_host_atom_Å": 2.5, "the_cell's_moment_μB": 1, "moment_on_the_guest_μB": 0.01, "highest_filled_orbital": {"eV": 2.48, "percent_on_the_guest": 1}, "lowest_empty_orbital": {"eV": 3.53, "percent_on_the_guest": 1}}}}}, "structure": {"host": {"relaxed_in": "r²SCAN", "relaxed_by": "our DFT code", "cell": {"a": 8.752, "b": 5.594, "c": 5.045, "beta": 118.81}, "sites": [["B", "2a", 0, 0, 0], ["B", "2a", 0.1853, 0, 0.6569], ["B", "2a", 0.3835, 0, 0.6313], ["B", "2a", 0.694, 0, 0.8085], ["B", "4b", 0.0249, 0.1624, 0.324], ["B", "4b", 0.1327, 0.2567, 0.1186], ["B", "4b", 0.251, 0.2543, 0.5142], ["B", "4b", 0.3567, 0.1609, 0.3041], ["C", "2a", 0.1965, 0, 0.9944], ["C", "2a", 0.5729, 0, 0.9234], ["C", "2a", 0.8176, 0, 0.701]], "starting_structure": "a calculated one from the Alexandria database"}, "defect_in_r²SCAN": {"supercell_vectors_Å": [[-4.862, 0.0, 8.841], [-8.752, -5.594, 0.0], [8.752, -5.594, 0.0]], "the_16_nearest_atoms_from_the_guest_by_charge_Å": {"+2": [["B", 1.75, -0.97, -0.03], ["B", 1.74, 0.98, -0.04], ["C", -1.13, 0.0, 1.67], ["B", 0.22, 2.02, -0.13], ["B", 0.22, -2.03, -0.13], ["B", -1.3, -1.45, 0.85], ["B", -1.3, 1.45, 0.85], ["B", -1.35, 1.42, -0.97], ["B", -1.35, -1.42, -0.97], ["C", -1.32, 0.0, -1.83], ["B", -0.03, 0.0, -2.52], ["B", 2.26, 0.0, -1.48], ["B", 2.28, 0.0, 1.46], ["B", -0.23, 0.0, 2.98], ["C", 1.37, 0.0, -2.78], ["B", -0.37, -2.83, 1.35]], "0": [["B", -1.05, -0.74, 1.44], ["C", 1.89, 0.43, -0.47], ["C", -1.59, 1.16, -0.51], ["B", -0.99, 1.35, 1.22], ["B", -0.89, 0.53, -1.83], ["B", 0.96, 0.45, -1.87], ["B", 0.49, -1.57, 1.42], ["B", 1.97, -1.0, 0.43], ["B", 0.04, -1.01, -2.3], ["B", 1.05, -2.43, -0.11], ["B", 1.93, 1.81, 0.41], ["B", 0.46, 2.32, 1.34], ["B", -2.44, -1.13, 0.5], ["C", 0.13, -2.37, -1.42], ["B", -1.22, -2.36, -0.9], ["B", 0.12, 1.89, -2.39]], "-2": [["C", 1.74, 0.45, -0.36], ["C", -1.54, 0.41, 0.92], ["B", 1.58, -0.86, -1.19], ["B", -0.04, -2.0, 0.95], ["B", -1.27, -0.9, 1.7], ["B", 0.59, -2.18, -0.58], ["B", -2.26, 0.4, -0.46], ["B", -0.12, -1.43, -1.97], ["B", 1.39, 1.79, -1.05], ["B", -1.6, -0.48, -1.97], ["B", 2.33, 0.41, 1.05], ["B", -1.24, 1.71, 1.65], ["B", -1.62, 1.3, -1.96], ["B", 0.31, -1.38, 2.53], ["B", -0.18, 2.29, -1.87], ["B", 1.75, -0.46, 2.57]]}}}, "notes": {"on all the methods": ["Charges from +2 to −4 were calculated, in a supercell of 120 atoms whose images lie 10.1 Å apart. There, at one mean-value k-point, away from Γ, VASP relaxed 139 defect structures with PBEsol, and then, with r²SCAN, the best at each charge that the defect held. A relaxation stops, often at its first step in the second functional, once it is predicted to gain under 4 meV more in the first or 8 meV in the second (16 after its first step), and that gain is counted. One that runs out of steps may have up to 50 meV left. The size correction (after Kumagai and Oba) uses a static permittivity of 7.3 to 8.2 by axis. Of the structures in PBEsol, 72 began from random places, at charges of +2, +1, 0, −1, −2 and −3. Where PBEsol left other forms near the best there, the lowest few were relaxed in r²SCAN too. Last, six in PBEsol began from the best structure of a nearby charge. That stage, with its finds carried to nearby charges, lowered the first supercell's own state by 1.00 eV at −2. After all that, three more structures were supplied, since other runs of ours suggested a lower state or a further stable charge. At −1, −2 and −3 there were three that we had reached by relaxations, at this charge or others, from a starting structure with the guest in a host atom's place and that atom beside it. Each was relaxed in r²SCAN in the first supercell and, if it was sound there, in the larger one, which decides. That lowered r²SCAN's own state by 0.56 eV at −1, 0.99 eV at −2 and 1.25 eV at −3. Each form that we had reached so was also tried in PBEsol at any nearby charge where it seemed promising, and only the best were supplied.", "But for what was supplied, only its likeliest places and some random ones were calculated, so a lower one may have been missed.", "A guest that takes a host atom's site, and leaves that atom between the others, can count as this defect too, but the search often misses such forms. The values aren't compared with those of the two as separate defects, which may cost less.", "Only the nearest neighbours are listed, so longer bonds may be left out.", "Every value leaves out spin–orbit coupling, which in r²SCAN hardly changes the host's gap.", "The host was relaxed with its symmetry kept. On a coarser k-mesh that both codes took, VASP's gap with the supercell's PAW files differs from our DFT code's in HSE06 by −0.003 eV (−0.1%), and in DD-RSH-CAM by −0.001 eV (+0.0%).", "DD-RSH-CAM's share of exact exchange comes from the electronic permittivity in r²SCAN, and wasn't made self-consistent. Fitted to the screening in the random-phase approximation on r²SCAN's bands, its inverse range is 1.51 Å⁻¹.", "The search can still miss a lower structure. In 91 settled defects of a random sample, twelve further random starting structures at each charge that they held lowered the least energy at some Fermi level by over 0.1 eV in 11, in r²SCAN's first supercell. The median of those falls was 0.4 eV (17% of the gap), and the largest 1.9 eV. Counting unstable charges too, 27 of 424 states fell by over 0.1 eV. This record's values include no such further random structures.", "To scale any error here, 0.1 eV is 2.6% of this crystal's gap in HSE06. The tests and other runs of ours that the methods' notes cite mostly used earlier builds of the programs."], "on r²SCAN": ["Aligned by the mean electrostatic potential, HSE06's valence-band top lies 0.43 eV below r²SCAN's, and its conduction-band bottom 0.13 eV above r²SCAN's, whose gap is 3.24 eV with the supercell's settings. Unless it is said below, a deep level stays put while those edges move, so its depth changes by that edge's shift.", "With r²SCAN, VASP also relaxed the states that are stable or nearly so in a larger supercell, of 315 atoms whose images lie 13.3 Å apart, and corrected them likewise. That changed their energies by −0.08 eV at +2, −0.03 eV at +1, −0.05 eV at 0, −0.17 eV at −1, −0.21 eV at −2 and −0.17 eV at −3. The results include those changes, while the structures and the relaxation that follows a capture are the first cell's. Any other charge takes the change of the nearest one that was repeated. Counting from the valence-band top, the first cell alone gave (+2/0) at 2.31 eV; (0/−2) at 2.76 eV.", "The level (+2/0) takes more than one electron at once (negative U), and there the charge +1 lies 0.42 eV higher. The level (0/−2) takes more than one electron at once (negative U), and there the charge −1 lies 0.13 eV higher.", "At a charge of +2, it has 8 B at 2.00 to 2.19 Å and 2 C at 2.02 to 2.26 Å. At a charge of 0, it has 6 B at 1.93 to 2.25 Å and 2 C at 2.00 to 2.03 Å, and one C atom has moved 0.8 Å off its site. At a charge of −2, it has 2 C at 1.84 Å and 2 B at 2.16 to 2.21 Å, and one B atom has moved 2.5 Å away from it.", "At a charge of 0 the defect can capture a hole from the valence-band top, which frees 1.91 eV. The atoms then rearrange, by 23.9 amu^½ Å in mass-weighted distance, and give 1.02 eV to phonons, so the emission peaks at 0.89 eV. Of that relaxation, 0.07 eV is the correction for the cell's size, mostly for the ions' polarisation beyond it. The motion and its forces are only those within the cell. An atom moves by 1.5 Å or more, even to the nearest copy of the final structure. Any error in HSE06's gap passes into these energies. So this capture's relaxation probably includes a step from one well to another, which one pair of parabolas doesn't describe, and no phonon energy, Huang–Rhys factor, barrier or width is given. This capture is at the level (+1/0), 1.91 eV above the valence-band top and 1.89 eV below the conduction-band bottom. That isn't among the levels above, since the state at a charge of +1 misses being stable by 0.42 eV where it comes nearest. In that state, with one unpaired electron and 48% of the atoms' spin on one B and one Zn, it has 9 B at 1.98 to 2.24 Å and 2 C at 2.01 to 2.37 Å. In our tests of an earlier version of this method in GaN, emission peaks were 0.15 to 0.9 eV too low, or 4 to 26% of its gap.", "With the Fermi level at the valence-band top, the formation energy is 21.51 eV at a charge of −4. By these runs that charge is never stable, and in a larger cell the defect may not keep it.", "The size correction reaches 1.6 eV in the first supercell, so the energy at a charge of −3 is less sure. HSE06 often makes so wide a gap too narrow, by a few tenths of an eV or, in the widest, by over 2 eV, so levels may lie further from one edge or both than is given, and one just inside the true gap may be missed. The edges' error also passes into the formation energies of charged states, and of those with a shallow or localised carrier.", "The chemical potentials rest on energies at 0 K in r²SCAN, by our DFT code, of the elements, the host and any competing phases, each relaxed within its symmetry and searched for lower magnetic states in small cells. Those phases were picked from lists of known and predicted crystals by earlier calculations and learned potentials' estimates, so one may have been missed. Unmeasured cells that seem to be only the host with a little of the guest weren't counted.", "At a charge of −2 it has in effect taken one B's site in the first supercell, so the atom without a site is the host's."], "on HSE06": ["Our DFT code then relaxed the perfect cell and ten of the defect's structures in HSE06, on the same lattice. The perfect cell's atoms hardly moved. The valence-band top and the gap of 3.81 eV are HSE06's by our DFT code for the crystal's own cell, whose atoms were relaxed likewise, but on a k-mesh and with its symmetry kept. That widened the gap by 0.01 eV.", "At each structure's end our DFT code searched for a lower electronic state, with the net spin free. The atoms were held in that search, so it can miss a state that is lower only once they have moved. For the states that count it found none more than 0.03 eV lower.", "Last, this hybrid relaxed the defect straight from each supplied structure. At −1, −2 and −3 that gave the state that counts, whose gain on relaxing is from there.", "With r²SCAN, VASP also relaxed the states that are stable or nearly so in a larger supercell, of 315 atoms whose images lie 13.3 Å apart, and corrected them likewise. That changed their energies by −0.08 eV at +2, −0.03 eV at +1, −0.05 eV at 0, −0.17 eV at −1, −0.21 eV at −2 and −0.17 eV at −3. HSE06 wasn't run in that cell, and its energies at those charges are given the same changes. Any other charge takes the change of the nearest one that was repeated.", "As the Fermi level rises through the gap, the defect's charge goes from +2 to 0, then −2. (+2/0) lies 2.26 eV above the valence-band top and 1.55 eV below the conduction-band bottom. It takes more than one electron at once (negative U), and there the charge +1 lies 0.54 eV higher. (0/−2) lies 2.61 eV above the valence-band top and 1.20 eV below the conduction-band bottom. It takes more than one electron at once (negative U), and there the charge −1 lies 0.23 eV higher.", "Counting from the valence-band top, the study from r²SCAN's energies, in HSE06's gap of 3.80 eV on r²SCAN's structure, has (+2/0) at 2.32 eV; (0/−2) at 2.68 eV.", "At a charge of +2, it has 8 B at 2.00 to 2.19 Å and 2 C at 2.01 to 2.27 Å. At a charge of 0, it has 6 B at 1.94 to 2.25 Å and 2 C at 2.00 to 2.03 Å, and one C atom has moved 0.8 Å off its site. At a charge of −2, it has 2 C at 1.84 Å and 1 B at 2.17 Å, and one B atom has moved 2.5 Å away from it.", "The defect's own relaxation in HSE06 gained 0.01 eV at +2, 0.01 eV at +1, 0.01 eV at 0, 0.02 eV at −1, 0.02 eV at −2, 0.02 eV at −3 and 0.03 eV at −4.", "The following capture's numbers are only for information, and aren't settled, since one of its two states isn't counted as stable. At a charge of −2 the defect can capture a hole from the valence-band top, which frees 2.38 eV. The atoms then move, by 2.6 amu^½ Å in mass-weighted distance, and give 0.31 eV to phonons, so the emission peaks at 2.07 eV. Of that relaxation, 0.07 eV is the correction for the cell's size, mostly for the ions' polarisation beyond it. The motion and its forces are only those within the cell. By the forces that set off that motion, the phonons' mean energy is 61 meV, and so the Huang–Rhys factor is 5.1. That makes the band 0.32 eV wide at half its height in the cold, and 0.35 eV at 300 K. The two states' parabolas cross 3.5 eV up, which is the classical barrier to capture without light. Any error in HSE06's gap passes into these energies. This capture is at the level (−1/−2), 2.38 eV above the valence-band top and 1.43 eV below the conduction-band bottom. That isn't among the levels above, since the state at a charge of −1 misses being stable by 0.23 eV where it comes nearest. In that state, with one unpaired electron and 45% of the atoms' spin on two C, it has 2 C at 1.87 to 1.89 Å and 4 B at 2.10 to 2.28 Å, and one B atom has moved 2.5 Å away from it.", "HSE06 often makes so wide a gap too narrow, by a few tenths of an eV or, in the widest, by over 2 eV, so levels may lie further from one edge or both than is given, and one just inside the true gap may be missed.", "At a charge of −2 it has in effect taken one B's site in the first supercell, so the atom without a site is the host's."], "on DD-RSH-CAM": ["Our DFT code then relaxed the perfect cell and ten of the defect's structures in DD-RSH-CAM, on the same lattice. The perfect cell's atoms hardly moved. The valence-band top and the gap of 4.02 eV are DD-RSH-CAM's by our DFT code for the crystal's own cell, whose atoms were relaxed likewise, but on a k-mesh and with its symmetry kept. That narrowed the gap by 0.01 eV. DD-RSH-CAM's share of exact exchange falls from 100% at short range to 15% at long range, which is the inverse of the crystal's electronic permittivity, and is half way between at 0.3 Å.", "At each structure's end our DFT code searched for a lower electronic state, with the net spin free. The atoms were held in that search, so it can miss a state that is lower only once they have moved. For the states that count it found none more than 0.03 eV lower.", "Last, this hybrid relaxed the defect straight from each supplied structure. At −1, −2 and −3 that gave the state that counts, whose gain on relaxing is from there.", "With r²SCAN, VASP also relaxed the states that are stable or nearly so in a larger supercell, of 315 atoms whose images lie 13.3 Å apart, and corrected them likewise. That changed their energies by −0.08 eV at +2, −0.03 eV at +1, −0.05 eV at 0, −0.17 eV at −1, −0.21 eV at −2 and −0.17 eV at −3. DD-RSH-CAM wasn't run in that cell, and its energies at those charges are given the same changes. Any other charge takes the change of the nearest one that was repeated.", "As the Fermi level rises through the gap, the defect's charge goes from +2 to 0, then −2, then −3. (+2/0) lies 2.35 eV above the valence-band top and 1.67 eV below the conduction-band bottom. It takes more than one electron at once (negative U), and there the charge +1 lies 0.57 eV higher. (0/−2) lies 2.73 eV above the valence-band top and 1.29 eV below the conduction-band bottom. It takes more than one electron at once (negative U), and there the charge −1 lies 0.27 eV higher. (−2/−3) lies 4.00 eV above the valence-band top and 0.01 eV below the conduction-band bottom.", "Counting from the valence-band top, the study from r²SCAN's energies, in HSE06's gap of 3.8 eV, has (+2/0) at 2.32 eV; (0/−2) at 2.68 eV. That puts (+2/0) 1.47 eV and (0/−2) 1.11 eV below HSE06's conduction-band bottom.", "At a charge of +2, it has 8 B at 2.01 to 2.19 Å and 2 C at 2.01 to 2.26 Å. At a charge of 0, it has 6 B at 1.95 to 2.24 Å and 2 C at 2.00 to 2.04 Å, and one C atom has moved 0.8 Å off its site. At a charge of −2, it has 2 C at 1.85 Å and 1 B at 2.18 Å, and one B atom has moved 2.5 Å away from it. At a charge of −3, with one unpaired electron and 42% of the atoms' spin on one C and five B, it has 2 C at 1.85 Å and 2 B at 2.21 to 2.25 Å, and one B atom has moved 2.5 Å away from it.", "The defect's own relaxation in DD-RSH-CAM gained 0.01 eV at +2, 0.01 eV at +1, 0.02 eV at 0, 0.03 eV at −1, 0.03 eV at −2, 0.02 eV at −3 and 0.04 eV at −4.", "The following capture's numbers are only for information, and aren't settled, since one of its two states isn't counted as stable. At a charge of −2 the defect can capture a hole from the valence-band top, which frees 2.46 eV. The atoms then move, by 2.5 amu^½ Å in mass-weighted distance, and give 0.27 eV to phonons, so the emission peaks at 2.19 eV. Of that relaxation, 0.05 eV is the correction for the cell's size, mostly for the ions' polarisation beyond it. The motion and its forces are only those within the cell. By the forces that set off that motion, the phonons' mean energy is 64 meV, and so the Huang–Rhys factor is 4.2. That makes the band 0.31 eV wide at half its height in the cold, and 0.33 eV at 300 K. The two states' parabolas cross 4.5 eV up, which is the classical barrier to capture without light. Any error in DD-RSH-CAM's gap passes into these energies. This capture is at the level (−1/−2), 2.46 eV above the valence-band top and 1.56 eV below the conduction-band bottom. That isn't among the levels above, since the state at a charge of −1 misses being stable by 0.27 eV where it comes nearest. In that state, with one unpaired electron and 46% of the atoms' spin on two C, it has 2 C at 1.89 Å and 3 B at 2.11 to 2.23 Å, and one B atom has moved 2.5 Å away from it.", "That near the conduction-band bottom, and at so high a charge, (−2/−3) may not lie in the gap at all, given the error of the correction for the cell's size.", "At a charge of −2 and −3 it has in effect taken one B's site in the first supercell, so the atom without a site is the host's."]}, "run_times": ["HSE06 single point, with a search for lower states, in our DFT code (120 atoms): 14 s on one H200.", "HSE06 relaxation, with a search for lower states, in our DFT code, 8 runs (120 to 121 atoms): 9 to 20 s each on one H200.", "HSE06 band edges of the host in our DFT code (15 atoms): 17 s on 16 vCPUs (AMD EPYC).", "HSE06 relaxation of the host's own cell in our DFT code (15 atoms): 28 s on 8 vCPUs (AMD EPYC).", "HSE06 band edges of the host in our DFT code (15 atoms): 174 s on 8 vCPUs (Intel Xeon).", "DD-RSH-CAM single point, with a search for lower states, in our DFT code (120 atoms): 22 s on one H200.", "DD-RSH-CAM relaxation, with a search for lower states, in our DFT code, 8 runs (120 to 121 atoms): 11 to 26 s each on one H200.", "DD-RSH-CAM band edges of the host in our DFT code (15 atoms): 22 s on 16 vCPUs (AMD EPYC).", "DD-RSH-CAM relaxation of the host's own cell in our DFT code (15 atoms): 44 s on 8 vCPUs (AMD EPYC).", "DD-RSH-CAM band edges of the host in our DFT code (15 atoms): 63 s on 8 vCPUs (AMD EPYC).", "HSE06 relaxation, with a search for lower states, in our DFT code, 3 runs (121 atoms): 14 to 24 s each on one H100.", "HSE06 single point, with a search for lower states, in our DFT code (121 atoms): 12 s on one H100.", "DD-RSH-CAM relaxation, with a search for lower states, in our DFT code, 3 runs (121 atoms): 19 to 30 s each on one H100.", "DD-RSH-CAM single point, with a search for lower states, in our DFT code (121 atoms): 17 s on one H100.", "HSE06 single point of a reference in our DFT code (2 atoms): 23 s on 8 vCPUs (AMD EPYC).", "r²SCAN single point, with a search for lower states, in our DFT code, 4 runs (120 to 121 atoms): 26 to 74 s each on 8 vCPUs (AMD EPYC, AMD EPYC 9755).", "r²SCAN single point of a reference in our DFT code (2 atoms): 4 s on 8 vCPUs (AMD EPYC).", "G₀W₀ of the host in our DFT code (15 atoms): 17 s on 16 vCPUs (AMD EPYC).", "G₀W₀ of a doped supercell in our DFT code, 3 runs (121 atoms): 40 to 105 s each on 16 vCPUs (AMD EPYC, AMD EPYC 9755)."]}